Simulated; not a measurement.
{"material": "A free film of polar orthorhombic (Pca2₁) ZrO2 with (001) faces, 6 layers of cations thick, at +1.5% biaxial strain, with 1 × (OH⁻ added on the polarisation's positive face and H⁺ added on its negative one) in the cell", "series": ["A free film of polar orthorhombic (Pca2₁) ZrO2 with (001) faces, 6 layers of cations thick, with 1 × (OH⁻ added on the polarisation's positive face and H⁺ added on its negative one) in the cell. What changes is the strain.", "A free film of polar orthorhombic (Pca2₁) ZrO2 with (001) faces, 6 layers of cations thick, at +1.5% biaxial strain. What changes is what cancels the polarisation's bound charge.", "A free film of a compound in the phase polar orthorhombic (Pca2₁) with (001) faces, 6 layers of cations thick, at +1.5% biaxial strain, with 1 × (OH⁻ added on the polarisation's positive face and H⁺ added on its negative one) in the cell. What changes is the compound."], "method": "Plane-wave PAW DFT in VASP 6.6.1, with static nuclei and a 600 eV cutoff, on a neutral periodic film of Zr12O25H2 with 14 Å of vacuum and a dipole correction. It was cut from the crystal's r²SCAN+rVV10 structure (indexed on a cell of 5.273, 5.062 and 5.085 Å at 90.0°, 90.0° and 90.0°), with a face of 5.138 × 5.352 Å at 90.0°. Energies are on a 2×2 k-mesh that is shifted off Γ. Levels are on a 2×2 one with Γ, which can miss a band's edge, and so are HSE06's energies, as differences from r²SCAN+rVV10's. One-shot HSE06 is HSE06's energy and levels on r²SCAN+rVV10's orbitals, without self-consistency. There is no vibrational energy, substrate or electrode. The learned potential PET-MAD, with an electrostatic term of ours, relaxed 792 arrangements of a face on 1 cut of the crystal, with the inside held, and then 37 whole films. It also relaxed 2 starts made from the forms that like films take at another thickness or strain, in a smaller cell or in a like compound. With steps from PET-MAD, r²SCAN+rVV10 relaxed 3 structures, and this is the lowest that keeps the phase. The others ended +0.04 and +0.10 eV from it. No larger cell was searched, and no other phase unless this film or a like one fell into it. Every atom was free, with no symmetry. The other functionals' values are single points on that structure and on its crystal's. By our own marks, a film keeps its phase if at most a twentieth of its middle layers' bonds break, as few are new, and as vectors they lie within 0.35 Å of the crystal's on average. A bond that moves by over 1.2 Å counts as broken.", "known_errors": ["We have no measured energy for this sort of ending.", "The crystals' ionisation energies in HSE06, one-shot or self-consistent, against 9 from photoemission on oxides and GaN: 7% off on average (our mark is 10%), and 3 are too large in size; the changes between them are 71% off (mark 50%), and 24 of 27 go the right way. This missed our marks.", "A search with twice the effort, from another seed, found a lower form, by over 0.02 J/m², in 3 of 34 films with an ending or moved ions that keep their phase. The largest gain was 0.09 J/m², or 8% of their mean surface energy.", "The records give the forms so found, but a film with no such start may have missed as much.", "With hydrogen on the faces, the levels depend on which of several nearly tied arrangements is lowest. In 33 of our first 94 watered films with several forms, those within 0.1 eV of each other differed by over 0.5 eV in the vacuum's step, and by up to 1.9 eV, or 30% of an ionisation energy.", "In PBEsol, Quantum ESPRESSO's energies for each area differ from VASP's by 1.1% on average, in 82 of our bare films.", "On average over the 319 of our bare ZrO2 films that had both, one-shot HSE06 differs from self-consistent HSE06 by 0.2% in the energy for each area, +0.05 eV (+0.6%) in the ionisation energy and +0.12 eV (+2.4%) in the gap."], "doubts": ["Some of these results are doubtful; see the notes after them."], "thickness_at_the_crystal's_density_nm": 1.51, "r²SCAN+rVV10_phase": "Of the 42 bonds that its middle has as cut, it has broken 0, and it has made 0 new. As vectors they lie 0.09 Å from the crystal's. The coordination there is 6.7. So it keeps its phase.", "energies": {"about": "The film's energy over that of its crystal under the same strain and the gases, for the area of its two faces, so it's their mean. The cell takes up 1 H2O, as free molecules at 0 K.", "surface_energy_J_per_m2": {"r²SCAN+rVV10": 1.393, "r²SCAN": 1.218, "PBEsol": 1.135, "LDA": 1.234, "one-shot HSE06": 1.164, "HSE06": 1.162, "spread_as_percent_of_the_main_value": 19}, "the_compound's_usual_phase": "monoclinic (P2₁/c)", "the_film's_energy_over_that_phase's_crystal_and_the_gases_meV_per_cation": {"r²SCAN+rVV10": 453.7, "r²SCAN": 412.0, "PBEsol": 403.3, "LDA": 440.1, "one-shot HSE06": 419.5, "HSE06": 419.0}, "its_own_crystal's_part_of_that_meV_per_cation": {"r²SCAN+rVV10": 55.2, "r²SCAN": 63.7, "PBEsol": 78.6, "LDA": 87.1, "one-shot HSE06": 86.5, "HSE06": 86.6}, "energy_of_the_change_from_the_bare_film_eV": {"for": "each pair of charges", "r²SCAN+rVV10": -1.173, "r²SCAN": -0.811, "PBEsol": -0.83, "LDA": -1.496, "one-shot HSE06": -0.45, "HSE06": -0.452, "methods_agree_on_the_sign": "yes"}}, "r²SCAN+rVV10_stress": {"about": "The film's stress beyond its crystal's, as the mean of its two faces. It's positive where a face would shrink, and x is along the cell's first axis.", "surface_stress_N_per_m": {"xx": 1.53, "yy": -0.27, "xy": 2.3}, "the_crystal's_own_GPa": {"xx": 6.47, "yy": 6.05, "xy": -0.02}}, "r²SCAN+rVV10_polarisation": {"the_crystal's_bound_charge_by_formal_charges": "0.86 e on each face of the cell (50 μC/cm²), positive on the bottom", "opposite_charge_of_the_moved_ions_e": 1, "cations'_mean_shift_against_the_anions_along_x_y_and_the_normal_A": {"in_the_crystal": [0.0, 0.0, -0.271], "in_the_film's_middle": [0.006, -0.003, -0.322]}, "about_that_shift": "The film's is the crystal's, plus the mean change in each middle cation's offset from the centre of the 8 anions that are its nearest in the unstrained crystal.", "that_shift_in_the_middle_along_the_crystal's_as_percent_of_it": 119}, "levels_eV": {"the_top's_vacuum_over_the_bottom's": {"r²SCAN+rVV10": -0.2, "r²SCAN": -0.21, "PBEsol": -0.23, "LDA": -0.23, "HSE06": -0.26}, "about_the_edges": "Against the vacuum beside each face. The film's own edges are its last filled and first empty levels, wherever in the film they lie. The crystal's edges are those of the bulk, placed by the mean potential at the middle layers' cations, so they leave out surface states and confinement.", "the_film's_own_edges": {"r²SCAN+rVV10": {"top": {"ionisation_energy": 6.37, "electron_affinity": 2.5}, "bottom": {"ionisation_energy": 6.59, "electron_affinity": 2.71}, "gap": 3.88}, "one-shot HSE06": {"top": {"ionisation_energy": 7.14, "electron_affinity": 2.03}, "bottom": {"ionisation_energy": 7.36, "electron_affinity": 2.24}, "gap": 5.12}, "HSE06": {"top": {"ionisation_energy": 7.11, "electron_affinity": 2.03}, "bottom": {"ionisation_energy": 7.36, "electron_affinity": 2.29}, "gap": 5.08}}, "the_crystal's_edges": {"r²SCAN+rVV10": {"top": {"ionisation_energy": 6.6, "electron_affinity": 2.22}, "bottom": {"ionisation_energy": 6.81, "electron_affinity": 2.43}, "gap": 4.38}, "one-shot HSE06": {"top": {"ionisation_energy": 7.34, "electron_affinity": 1.73}, "bottom": {"ionisation_energy": 7.56, "electron_affinity": 1.94}, "gap": 5.61}, "HSE06": {"top": {"ionisation_energy": 7.27, "electron_affinity": 1.77}, "bottom": {"ionisation_energy": 7.53, "electron_affinity": 2.03}, "gap": 5.51}}}, "r²SCAN+rVV10_structure": {"about": "Coordinations are Hoppe's effective ones, with their weighted bond lengths. An anion's charge is Bader's, with its hydrogens'. A face's anions are those down to 1.2 Å under its outer layer of cations.", "space_group_within_0.05_A": "P1", "its_cut_leaves_two_like_faces": false, "the_crystal": {"coordination": 6.7, "bond_A": 2.157, "bader_charge_e": 2.68, "anions": ["4 O on 3 cations at 2.13 Å, -1.33 e", "4 O on 4 cations at 2.21 Å, -1.35 e"]}, "layers_of_cations_from_the_top": {"coordination": [5.6, 6.5, 6.8, 6.7, 6.8, 5.5], "bond_A": [2.119, 2.155, 2.161, 2.161, 2.165, 2.099], "bader_charge_e": [2.63, 2.68, 2.68, 2.68, 2.68, 2.64]}, "spacings_between_them_A": [2.478, 2.537, 2.499, 2.495, 2.404], "their_changes_from_the_crystal's_percent": [-1.7, 0.7, -0.8, -1.0, -4.6], "each_face's_anions_and_any_foreign_ones_inside": {"top": ["1 O on 2 cations at 2.02 Å, -1.24 e", "2 O on 3 cations at 2.19 Å, -1.35 e", "1 O on 4 cations at 2.19 Å, -1.34 e", "1 OH on 2 cations at 2.20 Å, -0.69 e"], "bottom": ["2 O on 2 cations at 2.01 Å, -1.29 e", "1 O on 4 cations at 2.24 Å, -1.37 e", "1 OH on 2 cations at 2.27 Å, -0.72 e"]}, "cell_A": [[5.138, 0.0, 0.0], [0.0, 5.352, 0.0], [0.0, 0.0, 29.8]], "fractional_positions": {"H": "0.5658 0.3941 0.7643; 0.2803 0.3950 0.2357", "O": "0.4840 0.2841 0.7429; 0.5070 0.7731 0.7378; 0.9303 0.3629 0.6797; 0.0526 0.8578 0.6795; 0.4538 0.2260 0.6583; 0.5290 0.7310 0.6542; 0.0701 0.6297 0.5932; 0.9242 0.1274 0.5931; 0.4624 0.2724 0.5743; 0.5298 0.7743 0.5720; 0.0720 0.8713 0.5095; 0.9248 0.3712 0.5094; 0.4591 0.2311 0.4895; 0.5364 0.7320 0.4875; 0.0791 0.6244 0.4275; 0.9179 0.1242 0.4260; 0.4565 0.2665 0.4061; 0.5357 0.7666 0.4019; 0.8970 0.3951 0.3474; 0.0770 0.8790 0.3469; 0.4324 0.2385 0.3237; 0.5182 0.7366 0.3132; 0.8733 0.1076 0.2761; 0.0522 0.6368 0.2606; 0.4185 0.2703 0.2393", "Zr": "0.6987 0.0086 0.6994; 0.2895 0.5366 0.6977; 0.7475 0.4594 0.6166; 0.2599 0.9690 0.6141; 0.2687 0.5316 0.5303; 0.7294 0.0305 0.5302; 0.7348 0.4660 0.4465; 0.2617 0.9686 0.4463; 0.2616 0.5319 0.3637; 0.7226 0.0375 0.3616; 0.2239 0.9715 0.2823; 0.7343 0.4500 0.2816"}}, "notes_on_the_results": {"doubts": ["The bare film leaves this phase, so the energy of the change from it includes that, and is only rough. "]}, "run_times": ["a crystal's r²SCAN+rVV10 relaxation in VASP, with steps from PET-MAD, 3 runs (12 atoms): 274 to 1,361 s each on 16 vCPUs (AMD EPYC, Intel Xeon).", "a search of the faces with the learned potential PET-MAD, 5 runs (36 to 39 atoms): 188 to 382 s each on 16 vCPUs (AMD EPYC, Intel Xeon).", "a film's r²SCAN+rVV10 relaxation in VASP, with steps from PET-MAD, 14 runs (36 to 39 atoms): 557 to 2,454 s each on 16 vCPUs (AMD EPYC, Intel Xeon).", "relaxations with the learned potential PET-MAD, 4 runs (36 to 39 atoms): 26 to 71 s each on 8 vCPUs (AMD EPYC, Intel Xeon).", "a film's single points in VASP, in r²SCAN+rVV10, r²SCAN, PBEsol and the LDA, with Bader's charges by critic2, 2 runs (36 to 39 atoms): 533 to 547 s each on 16 vCPUs (AMD EPYC, Intel Xeon).", "a film's one-shot HSE06 single point in VASP, after one in r²SCAN+rVV10, 2 runs (36 to 39 atoms): 391 to 649 s each on 16 vCPUs (Intel Xeon).", "a film's HSE06 single point in VASP, after one in r²SCAN+rVV10, 2 runs (36 to 39 atoms): 2,167 to 2,730 s each on 32 vCPUs (AMD EPYC).", "a crystal's single points in VASP, in r²SCAN+rVV10, r²SCAN, PBEsol and the LDA, with Bader's charges by critic2, 2 runs (12 atoms): 216 to 222 s each on 8 vCPUs (AMD EPYC, Intel Xeon).", "a crystal's one-shot HSE06 single point in VASP, after one in r²SCAN+rVV10, 4 runs (12 atoms): 95 to 197 s each on 8 vCPUs (AMD EPYC).", "a crystal's HSE06 single point in VASP, after one in r²SCAN+rVV10, 2 runs (12 atoms): 718 to 962 s each on 16 vCPUs (AMD EPYC).", "a crystal's single points in VASP, in r²SCAN+rVV10, r²SCAN, PBEsol and the LDA, with Bader's charges by critic2, 2 runs (12 atoms): 179 to 240 s each on 16 vCPUs (AMD EPYC).", "a crystal's HSE06 single point in VASP, after one in r²SCAN+rVV10, 2 runs (12 atoms): 1,148 to 1,197 s each on 32 vCPUs (AMD EPYC).", "a molecule's r²SCAN+rVV10 relaxation in VASP, and its single points in the other functionals (3 atoms): 457 s on 16 vCPUs (AMD EPYC)."]}